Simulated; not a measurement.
{"formula": "Ti12PdZn3", "space_group": "P4/mmm", "property": "magnetic ground state among collinear orders", "method": {"name": "r²SCAN", "program": "dft", "known_error": "On metals with no moment on V to Ni or in an f shell in our tests, it told rightly whether a magnet has a net moment or is an antiferromagnet in 4 of 7, gave moments to 7 of 18 that have no magnetic order, and made weak magnets' moments several times too large. Its competing phases and elements may have used any of our builds. Put on one zero, their energies agreed within 0.13 meV per atom in nine of ten, but about one magnetic run in fifty ended in another state."}, "notes": ["The moments are spins alone, and a site's is that within a sphere whose radius is about 0.4 of its atom's shortest bond.", "A label such as Ti1 counts that element's sites, in the structure's order.", "The polarisation is averaged over about 0.1 eV.", "r²SCAN can give a metal moments that are too large, or that the real one lacks, and can choose the wrong order."], "caution": "Some of these results are doubtful; see the notes after them.", "structure": {"cell": {"a": 3.997, "c": 16.23}, "sites": [["Ti", "1a", 0, 0, 0], ["Ti", "1b", 0, 0, 0.5], ["Ti", "2g", 0, 0, 0.2527], ["Ti", "4i", 0, 0.5, 0.1278], ["Ti", "4i", 0, 0.5, 0.3762], ["Pd", "1c", 0.5, 0.5, 0], ["Zn", "1d", 0.5, 0.5, 0.5], ["Zn", "2h", 0.5, 0.5, 0.2516]], "relaxed_in": "r²SCAN", "starting_structure": "a calculated one from the Alexandria database"}, "values": {"magnetic_order": "ferrimagnetic", "kind_of_order_is_decided_in_this_method": false, "net_moment_μB_per_formula_unit": 1.53, "magnetisation_T": 0.069, "site_moments_μB": {"Ti1": 0.12, "Ti3": [0.34, 0.17], "Ti4": {"from": -0.63, "to": 0.83}, "Ti5": {"from": -0.77, "to": 0.51}}, "spin_polarisation_at_fermi_level_percent": 2, "list_of_orders": [{"order": "the ground state's order (spins opposed in half of the Ti4–Ti4 pairs at 2.82 Å, all of the Ti5–Ti5 pairs at 2.82 Å, 1/4 of the Ti3–Ti4 pairs at 2.83 Å and half of the Ti4–Ti4 pairs at 4.13 Å)", "energy_meV_per_magnetic_atom": -10.4}, {"order": "spins opposed in all of the Ti5–Ti5 pairs at 2.82 Å (0.6 μB on only half of the Ti)", "energy_meV_per_magnetic_atom": -9.3}, {"order": "spins opposed in none of the Ti4–Ti4 pairs at 2.82 Å, none of the Ti5–Ti5 pairs at 2.82 Å, all of the Ti3–Ti4 pairs at 2.83 Å and all of the Ti4–Ti4 pairs at 4.13 Å", "energy_meV_per_magnetic_atom": -7.9}, {"order": "spins opposed in all of the Ti4–Ti4 pairs at 2.82 Å, all of the Ti5–Ti5 pairs at 2.82 Å and none of the Ti4–Ti4 pairs at 4.13 Å (0.2 to 0.6 μB on only 3/4 of the Ti)", "energy_meV_per_magnetic_atom": -2.2}, {"order": "spins opposed in none of the Ti4–Ti4 pairs at 2.82 Å, none at 4.13 Å and all of the Ti2–Ti4 pairs at 6.34 Å (0.3 μB on only 5/12 of the Ti)", "energy_meV_per_magnetic_atom": 0}]}, "ground_state": {"method": "r²SCAN", "program": "dft", "energy_above_hull_meV_per_atom": 58}, "notes_on_the_results": {"notes": ["By their coarse meshes of k-points, the list's energies can be several meV off.", "The magnetic order is undecided, since the lowest states are too close to rank with confidence. One of them has a net moment of 1.1 μB per formula unit, and the values are for another. Spins are opposed in all of the Ti5–Ti5 pairs at 2.83 Å and in none of the Ti4–Ti4 pairs at 4.00 Å.", "This is the lowest state found from 12 collinear starts. The list's distances and energies, per magnetic atom, are from rougher runs with fewer k-points, on the structure relaxed from parallel spins. With the two compared states relaxed and with the full k-points, this state lies 15.0 meV per magnetic atom below the state that parallel spins led to. Some spins of a parallel start turned over by themselves, so there is no relaxed parallel state to compare with. The list leaves out further states, from +0.1 up. The atoms that count as magnetic here are half of the Ti.", "In its magnetic order, a distortion shifts atoms by up to 0.04 Å, which is averaged out in the structure that is given."]}}